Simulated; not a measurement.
{"formula": "YZnGa2", "space_group": "Cmcm", "property": "Bader charges", "method": {"name": "r²SCAN, with Bader's analysis of the density", "program": "our DFT code", "known_error": "In our tests on over 100 crystals, our DFT code's and VASP's mean charges of an element differed by 0.01 e in the median, and by about 0.3 e at most, in perchlorates, where our DFT code's match a calculation with all the electrons."}, "notes": ["A Bader charge is not an oxidation state: in a salt it's usually smaller, and in an alloy it also counts how the atoms share the space.", "Our own script averages the atoms' charges, and gives any maximum of the density on a bond between two like atoms of a non-metal or metalloid to those atoms.", "Electrons between the atoms, as in an electride, count as an atom's unless the density has a maximum there."], "values": {"mean_charges_e": {"Y": 1.57, "Zn": -0.31, "Ga": -0.63}, "mean_basin_volumes_Å3": {"Y": 16.2, "Zn": 17.4, "Ga": 20.7}}, "structure": {"cell": {"a": 4.271, "b": 10.578, "c": 6.64}, "sites": [["Y", "4c", 0, 0.0871, 0.25], ["Zn", "4c", 0, 0.799, 0.25], ["Ga", "8f", 0, 0.3826, 0.0556]], "relaxed_in": "r²SCAN", "starting_structure": "a calculated one from the Alexandria database"}, "ground_state": {"method": "r²SCAN", "program": "our DFT code", "energy_above_hull_meV_per_atom": 97, "magnetic_order": "none"}, "run_times": {"this_property": ["Our DFT code, r²SCAN single point with Bader charges (8 atoms, 600 k-points): 24 s on 4 vCPUs (AMD EPYC)."]}}